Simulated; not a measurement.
{"formula": "CaYNi2", "space_group": "Amm2", "property": "plasma frequency and Fermi velocity", "method": {"name": "r²SCAN", "program": "The DFT code and BoltzTraP2 26.3.1", "known_error": "In our tests on 28 metals, its plasma frequencies missed the measured ones by 13% in the median and were mostly too high, most of all in the magnets Fe and FeSn, at 1.7 and 2.6 times the measured."}, "notes": ["BoltzTraP2 interpolated the bands from 1050 irreducible k-points. The sums over the Fermi surface are at 300 K, without spin–orbit coupling. The plasma frequency is Drude's, unscreened. All electrons are taken to have one mean free path λ, which isn't calculated. Correlations that make electrons heavier are left out."], "structure": {"cell": {"a": 3.986, "b": 3.967, "c": 10.545}, "sites": [["Ca", "2a", 0, 0, 0], ["Y", "2b", 0.5, 0, 0.2812], ["Ni", "2a", 0, 0, 0.7097], ["Ni", "2b", 0.5, 0, 0.5918]], "relaxed_in": "r²SCAN", "starting_structure": "a calculated one from the Alexandria database"}, "values": {"plasma_frequency_eV": 3.43, "rms_fermi_velocity_1e5_m_per_s": 3.96, "resistivity_times_mean_free_path_1e-16_ohm_m2": 18.1, "lowest_plasma_frequency_eV": 2.28, "highest_plasma_frequency_eV": 4.25, "resistivity_times_mean_free_path_along_best_axis_1e-16_ohm_m2": 11.0, "resistivity_times_mean_free_path_along_worst_axis_1e-16_ohm_m2": 41.8}, "ground_state": {"method": "r²SCAN", "program": "dft", "energy_above_hull_meV_per_atom": 76, "magnetic_order": "none"}, "notes_on_the_results": {"notes": ["The plasma frequency is 4.25 eV along a, 3.48 along b and 2.28 along c, with a root mean square of 3.43. On their own k-mesh, these sums have 0.60 states per eV and atom at the Fermi level.", "The resistivity times λ is 11.0 × 10⁻¹⁶ Ω m² along a, 19.8 along b and 41.8 along c, with a harmonic mean of 18.1."]}, "run_times": {"this_property": ["r²SCAN single point with band energies, 4 runs (4 atoms, 560 k-points): from 17 s (bands at 168 k-points) to 28 s (bands at 320 k-points) on 4 vCPUs (AMD EPYC), summing to 92 s.", "r²SCAN single point with band energies (4 atoms, 560 k-points, bands at 1,050 k-points): 11 s on 16 vCPUs (AMD EPYC).", "BoltzTraP2, band interpolation and Boltzmann transport, 3 runs (4 atoms, 3 bands): from 3 s (168 irreducible k-points) to 6 s (1,050 irreducible k-points) on 4 vCPUs (Intel Xeon), summing to 13 s.", "Together these used 9.9 vCPU-minutes."]}}